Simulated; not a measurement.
{"formula": "YNiPuO6", "space_group": "P-31c", "property": "relaxed structure and formation energy", "method": {"name": "r²SCAN+U (U = 2.4 eV on Ni and 1 eV on Pu)", "program": "dft", "known_error": "On 18 oxides and halides of Np and Pu in our tests, each left out of the fit of its elements' energies, it missed measured formation enthalpies by 0.04 eV per atom on average, but, partly against estimated enthalpies, it put some halides 0.05 to 0.27 too low."}, "notes": ["A learned potential took the relaxation's first steps, and DFT finished it. No distortion of lower symmetry was looked for, except any that an order of spins or orbitals brings, so the crystal may be unstable against one.", "The values with spin–orbit coupling rest on a further run, with no atom moved and the spins started along c. All the others leave it out.", "The hull is built from a list of measured and predicted phases of these elements, in the same method. Most of those were relaxed by a learned potential and then loosely by DFT, which in a few left the potential's cell as it was.", "The energies of the metals with a U, and of O₂, F₂ and Cl₂, each have a shift that is fitted to measured formation enthalpies.", "The density takes Pu's mass number as 244.", "The formation energy is relative to hcp Y (ferromagnetic in r²SCAN, unlike the real metal; the moments lower that metal by about 40 meV per Y atom), Ni's fitted energy, Pu's fitted energy and O₂'s fitted energy.", "Our list of phases has no other structure of this formula, so none was compared.", "The moments on plutonium are the spins alone, without the orbital moment, which opposes the spin and is usually as large or larger. The real moments on plutonium, and their order, may be quite different, or they may vanish.", "Plutonium has no stable isotope, so this crystal is radioactive.", "The formation energy isn't corrected for spin–orbit coupling.", "In our tests on oxides, the gap in r²SCAN with a U missed measured ones by 0.5 eV on average, and was about as often too wide as too narrow.", "With spin–orbit coupling a gap in r²SCAN+U is usually too narrow, so it needn't be nearer the real one than the gap without.", "r²SCAN+U can choose the wrong magnetic order, or give one to a crystal that really has none."], "caution": "Some of these results are doubtful; see the notes after them.", "values": {"formation_energy_eV_per_atom": -2.506, "energy_above_hull_meV_per_atom": 126, "band_gap_eV": 1.68, "gap_is_direct": false, "least_direct_gap_eV": 1.73, "density_g_per_cm3": 6.92, "volume_Å3_per_atom": 13.01, "magnetic_order": "antiferromagnetic", "kind_of_order_is_decided_in_this_method": true, "net_moment_μB_per_formula_unit": 0.0, "band_gap_with_spin_orbit_eV": 1.36, "dimensions_of_bonding": 3, "is_polar": false, "nearest_neighbours_Å": {"Pu–O": 2.0, "Ni–O": 2.06, "Y–O": 2.28}, "neighbours": {"Y": "6 O at 2.28 Å [YO₆ octahedron]", "Ni": "6 O at 2.06 Å [NiO₆ octahedron, angles 83 to 93°]", "Pu": "6 O at 2.00 Å [PuO₆ octahedron, angles 86 to 92°]", "O": "1 Pu at 2.00 Å, 1 Ni at 2.06 Å and 1 Y at 2.28 Å"}, "shortest_distances_of_other_pairs_Å": {"Ni–Pu": 3.01, "Y–Ni": 3.9, "Y–Pu": 3.9}, "lowest_mixture_of_other_formulas": [{"formula": "YPuO4", "space_group": "R-3m", "share_of_atoms": 0.667, "formation_energy_eV_per_atom": -3.532, "structure_is_from": "OQMD"}, {"formula": "Ni7O8", "space_group": "Fm-3m", "share_of_atoms": 0.238, "formation_energy_eV_per_atom": -1.166, "structure_is_from": "our own calculations"}, {"formula": "O2", "share_of_atoms": 0.095}], "energy_above_that_mixture_meV_per_atom": 126}, "structure": {"cell": {"a": 5.217, "c": 9.931}, "sites": [["Y", "2b", 0, 0, 0], ["Ni", "2c", "1/3", "2/3", 0.25], ["Pu", "2d", "2/3", "1/3", 0.25], ["O", "12i", 0.0085, 0.3547, 0.6373]], "relaxed_in": "r²SCAN+U (U = 2.4 eV on Ni and 1 eV on Pu)", "before_relaxation": {"source": "a calculated one from the Alexandria database", "space_group": "P-31c", "cell": {"a": 5.276, "c": 9.99}, "sites": [["Y", "2b", 0, 0, 0], ["Ni", "2c", "1/3", "2/3", 0.25], ["Pu", "2d", "2/3", "1/3", 0.25], ["O", "12i", 0.0101, 0.3552, 0.6374]]}}, "notes_on_the_results": {"notes": ["Through its 6 O, Y shares corners with 6 Ni and 6 Pu. Through its 6 O, Ni shares edges with 3 Pu, and corners with 6 Y. Through its 6 O, Pu shares edges with 3 Ni, and corners with 6 Y.", "Occupations of the d and f shells' natural orbitals, out of 1 for each spin, with U = 2.4 eV on Ni and 1 eV on Pu: Ni, majority 0.99 × 5 and minority 0.99 × 2, 0.98, 0.16 × 2; Pu, majority 0.99, 0.53 × 2, 0.51, 0.21 × 2, 0.20 and minority 0.35 × 3, 0.21 × 2, 0.18, 0.01. These 5f orbitals are found without spin–orbit coupling, which would mix them, so the real states are combinations of them.", "The electrons with a U may settle in several states, and this is the lowest that a search found in this cell.", "The band gap is indirect, from M to Γ. The least direct gap lies at M."]}, "run_times": {"relaxation_and_ground_state": ["The learned potential PET-OMat, first guess at the structure, which DFT may not use (18 atoms): 9 s on 4 vCPUs (Intel Xeon).", "r²SCAN+U single point, 13 runs: from 14 s (18 atoms, 32 k-points, light settings) to 65 s (36 atoms, 16 k-points, spin-polarised, light settings) on 4 vCPUs, summing to 7.1 min.", "r²SCAN+U single point, 10 runs (spin-polarised): from 17 s (36 atoms, 16 k-points, light settings) to 57 s (18 atoms, 196 k-points) on 16 vCPUs (Intel Xeon), summing to 4.5 min.", "r²SCAN+U search for the lowest filling of the orbitals, 2 runs (18 atoms, 12 k-points, spin-polarised, light settings): 39 s to 2.4 min each on 4 vCPUs (Intel Xeon).", "r²SCAN+U relaxation, 3 runs (18 atoms, spin-polarised): from 42 s (48 k-points, 5 steps) to 2.1 min (196 k-points, 4 steps) on 16 vCPUs (Intel Xeon), summing to 3.8 min.", "r²SCAN+U single point with band energies, 2 runs (18 atoms, 196 k-points, spin-polarised): 39 s (bands at 9 k-points) and 62 s (bands at 52 k-points) on 16 vCPUs (Intel Xeon).", "r²SCAN+U single point with band energies (18 atoms, 32 k-points, bands at 10 k-points, spin-polarised): 63 s on 4 vCPUs (Intel Xeon).", "r²SCAN+U+SOC single point with band energies, 2 runs (18 atoms, 32 k-points): 78 s (bands at 10 k-points) and 6.8 min (with a search for the band edges over many further k-points) on 16 vCPUs (Intel Xeon).", "Together these used 5.6 vCPU-hours."]}}